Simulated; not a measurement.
{"step": "CH2CHCHNC* → CH2CHCH* + CN*", "face": "δ-Ni₂Si(100)", "about": "Part of a network of reactions for the thermal atomic layer deposition of Ni2Si on itself. The slab was cut from the crystal at rev-vdW-DF2's lattice (a = 5.016, b = 3.715, c = 7.040 Å), and is 6.9 Å thick, with its lowest 44% of atoms held and Ni outermost. In rev-vdW-DF2 it had the lowest surface energy, by only 1 to 3%, of 57 endings of 9 low-index faces that aren't polar, each in its smallest cell, at chemical potentials midway between those of the film's equilibria with its two neighbouring solids. In rev-vdW-DF2's tests of this slab with Cl, CO and an adatom, a finer k-mesh than the energies' moved an energy of adsorption by up to 0.007 eV (0.5%), a wider cell (where the site was the same) by 0.009 eV (0.7%), and more held layers by 0.07 eV (5.0%), where the percentages are of those energies' mean size. The film is taken to be this form of the crystal, though it may grow in another, or be amorphous.", "method": "Plane-wave PAW DFT in our DFT code. rev-vdW-DF2 made the structures and vibrations, from starts that learned potentials proposed, and r²SCAN+rVV10, optB88-vdW and RPBE are single points on those structures. optB88-vdW is close kin to rev-vdW-DF2, so their agreement shows little, and RPBE has no dispersion, so it binds large fragments too weakly. A star marks what is adsorbed. Each fragment is alone in its cell on a clean face, where a film that grows is crowded and rough. Energies are electronic, with no zero-point energy unless they say so. The slab is Ni48Si24, with its lowest 32 atoms held, in a cell of 1.05 nm² by 22.5 Å, with a dipole correction. Its k-mesh is 2×2 shifted for structures and 3×3 for energies, which are extrapolated from a Gaussian smearing of 0.2 eV. Each energy had a search for lower electronic states. rev-vdW-DF2's also tested for a magnet, and the other methods have spin only where it found one. Wavenumbers are with the slab held still, so by the reduced mass the stretch of a bond to one of its atoms is too low, by up to about half where that atom is much the lighter. Reactants and products are each at their lowest found, and apart, from runs that aren't among those timed here. Atoms count as bonded within 1.22 times the sum of their covalent radii plus 0.1 Å, and hollows of different stacking aren't told apart.", "search": "The learned potential PET-MAD began 18 scans and 40 guesses with the bonds half made, and refined the lowest, which it also tried at 24 other places. Another learned potential climbed from 32 copies of the lowest tops. DFT tried 3 of the lowest paths, and a lower one may exist. Moves between sites and conformers are taken to be faster than the step. One calculator jumped between all these structures, which is the likely cause of any warning on its trajectory's energy.", "known_errors": ["Against 15 barriers of small molecules on Ru, Rh, Ir and NiAl, derived from measurements (three are those of functionals that match molecular beams, one of them RPBE), the mean absolute error was 0.41 eV (46% of the mean size) in rev-vdW-DF2, 0.50 (55%) in r²SCAN+rVV10, 0.35 (39%) in optB88-vdW and 0.16 (18%) in RPBE. On average rev-vdW-DF2 put the 7 from the gas 0.56 eV (77%) too low, the 5 splittings on the surface 0.29 eV (31%) too low and the 3 recombinations 0.28 eV (22%) too high. In rev-vdW-DF2, 29 differences between them of over 0.2 eV (0.87 on average) were 58% off, and 86% had the right sign. So rev-vdW-DF2 missed our pass mark (0.2 eV and 25%, with differences under 50% off and 85% right in sign). RPBE met it. Trends between faces are barely tested. No measured case had a halogen, a precursor or a large ligand, or was on Mo or a silicide.", "A random 162 steps were searched again on PET-MAD alone, about three times as hard and from another seed. In rev-vdW-DF2 its top was over 0.1 eV lower (about 14% of a typical barrier) in 24, and that much higher in 11. Only 10 of the lower ones were converged saddles that lead to the products, and those were at most 0.5 eV lower.", "As a test of the program alone, VASP made r²SCAN+rVV10 single points on the same structures for 1099 steps of smaller fragments without spin. Its barriers differed from our DFT code's by a mean 0.004 eV (0.6% of their mean size), and by at most 0.03."], "outcome": "The top is a saddle that was converged on DFT's forces, with a negative curvature along its mode. DFT relaxations from its two sides gave the structures before and after it. Those could stop at 0.05 eV/Å, so either may be a shelf and no true minimum.", "top_above_the_reactants_eV": {"rev-vdW-DF2": 1.08, "r²SCAN+rVV10": 0.98, "optB88-vdW": 1.12, "RPBE": 1.11, "range": "0.14 eV, 13% of their mean size (0.14 eV without RPBE)"}, "reaction_energy_eV": {"rev-vdW-DF2": -0.03, "r²SCAN+rVV10": -0.22, "optB88-vdW": -0.03, "RPBE": -0.06, "range": "0.19 eV, of values near zero (0.19 eV without RPBE)", "signs": "too near zero to tell"}, "rates": {"about": "By transition-state theory, at kT/h over the highest in free energy of the top and the two sides, with no tunnelling, diffusion or count of equivalent paths. Where two fragments meet, a constant is per site, and is to be multiplied by both coverages. The adsorbate's atoms vibrate harmonically on a rigid slab, with imaginary modes and those under 50 cm⁻¹ raised to that, which understates the entropy of what is loosely bound.", "°C": [200, 300, 400], "forward": {"rev-vdW-DF2_zero_point_change_to_the_top_eV": -0.08, "rev-vdW-DF2_prefactor_over_the_top_at_300_°C_per_s": "5.5e+12", "log10_rate_constant_per_s": {"rev-vdW-DF2": [2.1, 4.0, 5.3], "r²SCAN+rVV10": [3.1, 4.8, 6.0], "optB88-vdW": [1.6, 3.6, 5.0], "RPBE": [1.7, 3.7, 5.1], "range": [1.5, 1.2, 1.0], "range_without_RPBE": [1.5, 1.2, 1.0]}}, "backward": {"rev-vdW-DF2_zero_point_change_to_the_top_eV": -0.03, "rev-vdW-DF2_prefactor_over_the_top_at_300_°C_per_s": "4.1e+12", "log10_rate_constant_per_s": {"rev-vdW-DF2": [1.1, 3.1, 4.6], "r²SCAN+rVV10": [0.1, 2.3, 3.9], "optB88-vdW": [0.6, 2.7, 4.2], "RPBE": [0.4, 2.6, 4.1], "range": [1.0, 0.8, 0.7], "range_without_RPBE": [1.0, 0.8, 0.7]}}}, "in_rev-vdW-DF2": {"apart": {"CH2CHCHNC*": "C to 1 Ni (×4)", "CH2CHCH*": "C to 1 Ni and 1 Si; C to 1 Ni (×2)", "CN*": "C to 1 Ni; N to 1 Ni"}, "along_the_path": {"before": {"eV_against_the_top_on_the_structures_mesh": -0.74, "parting_N2–C3_Å": 1.39, "bonded": "C to 2 Ni; N to 1 Ni; C to 1 Ni (×3)"}, "top": {"eV_against_the_top_on_the_structures_mesh": 0.0, "parting_N2–C3_Å": 1.88, "bonded": "C to 2 Ni (×2); N to 1 Ni; C to 1 Ni (×2)"}, "after": {"eV_against_the_top_on_the_structures_mesh": -0.62, "parting_N2–C3_Å": 2.85, "bonded": "C to 2 Ni (×3); N to 1 Ni; C to 1 Ni"}}, "at_the_top": {"bonds_to_the_slab_Å": {"C1–Ni(s)": [1.83, 2.12], "N2–Ni(s)": [2.12], "C3–Ni(s)": [1.93], "C5–Ni(s)": [2.0], "C7–Ni(s)": [2.15, 2.34]}, "own_bonds_Å": {"C1–N2": 1.22, "C3–H4": 1.1, "C3–C5": 1.43, "C5–H6": 1.1, "C5–C7": 1.43, "C7–H8": 1.1, "C7–H9": 1.09}, "bader_charge_e": -0.72, "bader_charges_e": {"C1": 0.53, "N2": -1.14, "C3": -0.08, "H4": 0.07, "C5": -0.08, "H6": 0.05, "C7": -0.19, "H8": 0.06, "H9": 0.04}, "work_function_eV": {"clean": 4.95, "with_it": 4.73}, "d_band_centre_of_the_bonded_atoms_when_clean_eV": -1.48, "largest_move_of_a_slab_atom_Å": 0.57, "wavenumbers_cm-1": "402i 94 119 205 231 305 320 369 417 431 475 578 737 799 907 932 971 1045 1184 1200 1362 1420 1760 2939 3023 3042 3082", "structure_Å": "C1 0.00 0.00 1.29; N2 -0.42 -0.79 2.11; C3 -0.25 -2.61 1.66; H4 -1.07 -3.12 2.19; C5 1.06 -3.06 2.01; H6 1.12 -3.90 2.70; C7 2.27 -2.40 1.62; H8 2.24 -1.30 1.54; H9 3.19 -2.80 2.07; Ni(s) 0.46 0.66 -0.35; Ni(s) -0.94 -1.56 0.20; Ni(s) 1.27 -3.52 0.08; Ni(s) 3.14 -1.88 -0.49"}}, "run_times": ["a search for a fragment's poses with the learned potential PET-MAD (81 atoms): 922 s on 16 vCPUs (Intel Xeon).", "a search for a step's saddles with the learned potential PET-MAD (81 atoms): 1,621 s on 16 vCPUs (Intel Xeon).", "rev-vdW-DF2 search for a saddle and its ends in our DFT code, with the learned potential PET-MAD choosing the steps, 2 runs (81 atoms): 658 to 1,148 s each on 16 vCPUs (Intel Xeon).", "rev-vdW-DF2 relaxation of a slab in our DFT code (72 atoms): 23 s on 16 vCPUs (AMD EPYC).", "rev-vdW-DF2 single point on a slab in our DFT code, with a search for lower electronic states, 3 runs (72 to 81 atoms): 21 to 384 s each on 16 vCPUs (AMD EPYC).", "r²SCAN+rVV10 single point on a slab in our DFT code, with a search for lower electronic states, 2 runs (72 to 81 atoms): 89 to 128 s each on 16 vCPUs (AMD EPYC).", "optB88-vdW single point on a slab in our DFT code, with a search for lower electronic states, 2 runs (72 to 81 atoms): 32 to 66 s each on 16 vCPUs (AMD EPYC, Intel Xeon).", "RPBE single point on a slab in our DFT code, with a search for lower electronic states, 2 runs (72 to 81 atoms): 26 to 32 s each on 16 vCPUs (AMD EPYC).", "searches for saddles and their ends with a learned potential, and not DFT (81 atoms): 18 s on one shared H100.", "rev-vdW-DF2 force constants of an adsorbate by finite differences in our DFT code, 2 runs (81 atoms): 354 to 437 s each on 16 vCPUs (AMD EPYC)."]}